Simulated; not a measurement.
{"formula": "Hf5Ru4In", "space_group": "P4/mmm", "property": "plasma frequency and Fermi velocity", "method": {"name": "r²SCAN", "program": "The DFT code and BoltzTraP2 26.3.1", "known_error": "In our tests on 28 metals, its plasma frequencies missed the measured ones by 13% in the median and were mostly too high, most of all in the magnets Fe and FeSn, at 1.7 and 2.6 times the measured."}, "notes": ["BoltzTraP2 interpolated the bands from 308 irreducible k-points. The sums over the Fermi surface are at 300 K, without spin–orbit coupling. The plasma frequency is Drude's, unscreened. All electrons are taken to have one mean free path λ, which isn't calculated. Correlations that make electrons heavier are left out."], "values": {"plasma_frequency_eV": 2.91, "rms_fermi_velocity_1e5_m_per_s": 4.26, "resistivity_times_mean_free_path_1e-16_ohm_m2": 27.1, "lowest_plasma_frequency_eV": 2.65, "highest_plasma_frequency_eV": 3.03, "resistivity_times_mean_free_path_along_best_axis_1e-16_ohm_m2": 26.4, "resistivity_times_mean_free_path_along_worst_axis_1e-16_ohm_m2": 28.8}, "structure": {"cell": {"a": 3.194, "c": 17.582}, "sites": [["Hf", "1a", 0, 0, 0], ["Hf", "2g", 0, 0, 0.1855], ["Hf", "2g", 0, 0, 0.3716], ["Ru", "2h", 0.5, 0.5, 0.0923], ["Ru", "2h", 0.5, 0.5, 0.2782], ["In", "1d", 0.5, 0.5, 0.5]], "relaxed_in": "r²SCAN", "starting_structure": "a calculated one from the Alexandria database"}, "ground_state": {"method": "r²SCAN", "program": "dft", "energy_above_hull_meV_per_atom": 45, "magnetic_order": "none"}, "notes_on_the_results": {"notes": ["The plasma frequency is 3.03 eV in the ab plane and 2.65 along c, with a root mean square of 2.91. On their own k-mesh, these sums have 0.32 states per eV and atom at the Fermi level.", "The resistivity times λ is 26.4 × 10⁻¹⁶ Ω m² in the ab plane and 28.8 along c, with a harmonic mean of 27.1."]}, "run_times": {"this_property": ["r²SCAN single point with band energies (10 atoms, 288 k-points, bands at 57 k-points): 23 s on 4 vCPUs (AMD EPYC).", "r²SCAN single point with band energies, 4 runs (10 atoms, 288 k-points): from 12 s (bands at 135 k-points) to 24 s (bands at 308 k-points) on 16 vCPUs (AMD EPYC), summing to 75 s.", "BoltzTraP2, band interpolation and Boltzmann transport, 3 runs (10 atoms): from 4 s (8 bands, 57 irreducible k-points) to 5 s (7 bands, 135 irreducible k-points) on 4 vCPUs (AMD EPYC), summing to 13 s.", "Together these used 22 vCPU-minutes."]}}